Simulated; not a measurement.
{"formula": "ScHf3Fe4", "space_group": "R-3m", "property": "electric field gradients and quadrupole couplings", "method": {"name": "r²SCAN", "program": "dft", "known_error": "In our tests on 74 crystals, 83 quadrupole couplings of various elements lay typically 10% from the measured ones, and within 25% four times in five, though small ones can be far off."}, "notes": ["The gradients are for atoms at rest. Vzz is the tensor's principal value of largest size. A coupling is the size of eQVzz/h, for the isotope's tabulated quadrupole moment Q (Stone, IAEA, INDC(NDS)-0833, 2021). A site's number counts its element's sites in the structure's order.", "Spin–orbit coupling is left out, which can move the gradients at and beside Hf. In our tests it moved some heavy elements' by next to nothing, and Bi's in Bi₂Se₃ by over half.", "The remaining notes are on the crystal's structure and ground state.", "r²SCAN puts the magnetic metals Cr, Fe and Co too low in energy beside many of their compounds, so one that has been made can seem unstable, most of all where that element is among its competing phases."], "structure": {"cell": {"a": 4.402, "c": 21.557}, "sites": [["Sc", "3a", 0, 0, 0], ["Hf", "3b", 0, 0, 0.5], ["Hf", "6c", 0, 0, 0.2513], ["Fe", "6c", 0, 0, 0.1263], ["Fe", "6c", 0, 0, 0.3763]], "relaxed_in": "r²SCAN", "starting_structure": "a calculated one from the Alexandria database"}, "values": {"sites": {"Sc": {"Vzz_1e21_V_per_m2": 0.17, "asymmetry": 0.0, "Vzz_axis": "along c (towards a neighbouring Fe)", "isotope": "45Sc", "quadrupole_coupling_size_MHz": 0.878, "highest_NQR_line_MHz": 0.188}, "Hf1": {"Vzz_1e21_V_per_m2": -0.81, "asymmetry": 0.0, "isotope": "177Hf", "quadrupole_coupling_size_MHz": 66.1, "highest_NQR_line_MHz": 14.2}, "Hf2": {"Vzz_1e21_V_per_m2": -0.1, "asymmetry": 0.0, "isotope": "177Hf", "quadrupole_coupling_size_MHz": 8.25, "highest_NQR_line_MHz": 1.77}, "Fe1": {"Vzz_1e21_V_per_m2": -0.26, "asymmetry": 0.0}, "Fe2": {"Vzz_1e21_V_per_m2": 0.33, "asymmetry": 0.0}}}, "ground_state": {"method": "r²SCAN", "program": "dft", "energy_above_hull_meV_per_atom": 120, "magnetic_order": "none"}, "notes_on_the_results": {"notes": ["At Hf1, Hf2, Fe1 and Fe2, a coarser mesh of k-points may change the gradient by up to a quarter, or by 0.04 × 10²¹ V/m² where it is small."]}, "run_times": {"this_property": ["r²SCAN single point with electric field gradients, 2 runs (8 atoms): 14 s (1,728 k-points) and 26 s (4,000 k-points) on 16 vCPUs (AMD EPYC)."]}}